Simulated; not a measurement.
{"formula": "Ca5Sb3F", "space_group": "I4/mcm", "property": "lattice thermal conductivity", "of": {"temperature_K": 600}, "method": {"name": "the phonons' Boltzmann equation with three-phonon, four-phonon and isotope scattering, and wave-like tunnelling between branches, on forces from r²SCAN+rVV10", "program": "The DFT code, phono3py 4.13 and FourPhonon 1.3, with our own scripts for the force constants", "known_error": "In our test of r²SCAN near 300 K on 7 crystals with such strongly damped phonons, it was typically a factor of 1.4 from the measured value, and mostly too low."}, "notes": ["The crystal is taken as perfectly ordered, and any mixing of its elements on one kind of site, as in a solid solution, would usually lower the conductivity, and greatly if their masses differ widely.", "The conductivity is a mean over directions, for the perfect lattice as it is at 0 K, whether or not that survives to this temperature.", "The force constants were fitted to the forces in 66 randomly displaced supercells, with Born charges found by perturbation theory with r²SCAN.", "The strongest bonds set the cubic forces' share, which says little of a loosely held atom.", "The carriers' medians are weighted by the heat that each mode carries, and that of the free path needn't be the product of the other two. These medians follow whichever modes still carry the heat, so more scattering can raise them.", "Branches are counted from the lowest at each wavevector.", "The phonons' mesh has 490 wavevectors, and a listed mode's share of the heat is that of all its equivalent wavevectors together. The modes nearest Γ also stand for the longer waves that the mesh misses, so their shares, and those of the lowest frequencies, depend on the mesh. The four-phonon rates are sampled at random, so the lifetime and share of a mode that is scattered mostly that way can be far off.", "Tunnelling between branches is in the conductivity, and is left out of the shares of the heat and of the medians.", "An element's sites are numbered in the order in which the structure lists them.", "Wavevectors q are in the reciprocal axes of the conventional cell.", "The values leave out spin–orbit coupling.", "The remaining notes are on the crystal's structure and ground state.", "Without spin–orbit coupling, a narrow gap in r²SCAN+rVV10 of a compound of Sb, Te, Hg or Tl can be too wide as well as too narrow.", "With spin–orbit coupling a gap in r²SCAN+rVV10 is usually too narrow, so it needn't be nearer the real one than the gap without."], "caution": "Some of these results are doubtful; see the notes after them.", "values": {"conductivity_W_per_m_K": 0.72, "conductivity_by_axis_W_per_m_K": {"a": 0.7, "b": 0.7, "c": 0.77}, "isotopically_pure_conductivity_W_per_m_K": 0.72, "conductivity_in_100_nm_grains_W_per_m_K": 0.67, "conductivity_by_axis_within_one_100_nm_grain_W_per_m_K": {"a": 0.64, "b": 0.64, "c": 0.71}, "frequency_below_which_heat_is_carried_in_100_nm_grains_cm-1": {"50%": 48, "90%": 166}, "percent_of_heat_by_the_lowest_three_branches_in_100_nm_grains": 58, "lattice_thermal_diffusivity_mm2_per_s": 0.49, "isochoric_heat_capacity_MJ_per_m3_K": 1.49, "heat_carriers": {"median_free_path_nm": 5.1, "median_speed_km_per_s": 2.3, "median_lifetime_ps": 2.1, "percent_of_heat_capacity_that_carries_half_the_heat": 0.94}, "frequency_below_which_heat_is_carried_cm-1": {"50%": 42, "90%": 157}, "percent_of_heat_by_frequency_cm-1": {"0 to 20": 11, "20 to 40": 35, "40 to 60": 18, "60 to 80": 7, "80 to 100": 7, "100 to 120": 6, "120 to 140": 4, "140 to 160": 4, "160 to 180": 3, "180 to 200": 3, "over 200": 4}, "percent_of_heat_by_branch": {"1": 19, "2": 22, "3": 22, "4": 3, "5": 2, "6": 1, "7 to 54": 32}, "modes_that_carry_the_most_heat": [{"branch": 2, "at": "q = (1/7, 0, 0)", "equivalent_wavevectors": 4, "frequency_cm-1": 17, "speed_km_per_s": 3.0, "lifetime_ps": 19, "percent_of_heat": 4.9}, {"branch": 3, "at": "q = (1/7, 0, 0)", "equivalent_wavevectors": 4, "frequency_cm-1": 25, "speed_km_per_s": 4.3, "lifetime_ps": 8.4, "percent_of_heat": 4.4}, {"branch": 3, "at": "q = (0, 0, 1/5)", "equivalent_wavevectors": 2, "frequency_cm-1": 21, "speed_km_per_s": 4.3, "lifetime_ps": 20, "percent_of_heat": 4.0}, {"branch": 3, "at": "q = (1/7, 0, 1/5)", "equivalent_wavevectors": 8, "frequency_cm-1": 33, "speed_km_per_s": 4.2, "lifetime_ps": 4.1, "percent_of_heat": 3.2}, {"branch": 2, "at": "q = (1/7, 0, 1/5)", "equivalent_wavevectors": 8, "frequency_cm-1": 22, "speed_km_per_s": 2.9, "lifetime_ps": 7.4, "percent_of_heat": 2.8}, {"branch": 1, "at": "q = (1/7, 0, 1/5)", "equivalent_wavevectors": 8, "frequency_cm-1": 18, "speed_km_per_s": 2.3, "lifetime_ps": 11, "percent_of_heat": 2.7}, {"branch": 3, "at": "q = (1/7, 1/7, 0)", "equivalent_wavevectors": 4, "frequency_cm-1": 37, "speed_km_per_s": 4.2, "lifetime_ps": 5.2, "percent_of_heat": 2.2}, {"branch": 3, "at": "q = (1/7, 1/7, 1/5)", "equivalent_wavevectors": 8, "frequency_cm-1": 42, "speed_km_per_s": 3.9, "lifetime_ps": 2.8, "percent_of_heat": 1.8}], "heat_capacity_weighted_anharmonic_linewidth_percent_of_frequency": 6.1, "that_linewidth_without_four_phonon_scattering_percent": 3.8, "cubic_forces_at_classical_thermal_displacements_percent_of_harmonic": 25, "four_phonon_percent_of_heat_carrying_phonons_scattering": 19, "tunnelling_percent_of_conductivity": 35}, "structure": {"cell": {"a": 8.442, "c": 13.827}, "sites": [["Ca", "4c", 0, 0, 0], ["Ca", "16l", 0.148, 0.648, 0.1411], ["Sb", "4a", 0, 0, 0.25], ["Sb", "8h", 0.3438, 0.8438, 0], ["F", "4b", 0, 0.5, 0.25]], "relaxed_in": "r²SCAN+rVV10", "starting_structure": "a guess, made by putting other elements into another crystal's structure, and relaxing or resizing it with learned potentials"}, "ground_state": {"method": "r²SCAN+rVV10", "program": "dft", "energy_above_hull_meV_per_atom": 0, "magnetic_order": "none"}, "notes_on_the_results": {"notes": ["The conductivity would be 18% higher without four-phonon scattering, and unchanged in the relaxation-time approximation.", "Our own correction for the longest sound waves, which phono3py's mesh samples poorly, gives 8% of the conductivity.", "The grains' walls are taken to scatter every phonon. The conductivity in grains includes 0.25 W/(m K) of tunnelling, which was calculated again with the walls' scattering added to the modes' widths. The values by axis within one grain include tunnelling.", "Tunnelling isn't calculated again for the mean values without four-phonon scattering and with one isotope of each element, but is held at 0.25 W/(m K).", "By the fitted force constants, the lowest optical mode at Γ is 53 cm⁻¹, with 76% of its kinetic energy on Sb (48% on Sb2 and 28% on Sb1) and 22% on Ca (22% on Ca2); and the lowest mode of the waves that double the cell, at q = (1/2, 0, 1/2), is 45 cm⁻¹, with 63% of its kinetic energy on Sb (36% on Sb2 and 27% on Sb1) and 34% on Ca (25% on Ca2). A mode can be low because its atoms are heavy, so these shares needn't show which atom is held most loosely.", "At 600 K its phonons are strongly damped. Heat then also shifts their frequencies, which is left out, and can change the value by a third or more.", "A separate calculation of its harmonic spectrum, by frozen waves, found no imaginary mode at its own wavevectors."]}, "run_times": {"this_property": ["Drawing of randomly displaced supercells: 2 s on 4 vCPUs (AMD EPYC).", "r²SCAN+rVV10 single point, 70 runs: from 12 s (54 atoms, 4 k-points) to 79 s (90 atoms, 12 k-points) on 16 vCPUs, summing to 32 min.", "r²SCAN DFPT permittivity and Born charges with their ground state (18 atoms, 75 k-points, 7×7×7 k-mesh for the density and further k-points of its own for the field's response): 2.5 min on 16 vCPUs (AMD EPYC).", "phono3py and FourPhonon, phonon Boltzmann transport with three-phonon scattering and randomly sampled four-phonon processes, after a fit of force constants to given forces (18 atoms, 490 three-phonon q-points): 3.8 min on 16 vCPUs (Intel Xeon).", "Together these used 10 vCPU-hours."]}}